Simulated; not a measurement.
{"formula": "C7H8CuIN2O2", "space_group": "P-1", "property": "band gap", "method": {"name": "HSE06, without phonons or spin–orbit coupling, but for the values that name the coupling", "program": "dft", "known_error": "In our tests on 80 compounds of Cu or Ag, HSE06 missed the measured gap by 0.35 eV on average, and was usually too narrow."}, "notes": ["HSE06's band edges were sought on its k-mesh, at points where the ground state's bands lie at or near their edges, and where its own levels pointed to a narrower gap. So a place that symmetry doesn't fix is usually taken from those bands, and is only rough.", "The change that spin–orbit coupling makes to the gap is from HSE06 made self-consistent with it.", "Coordinates of k are in the reciprocal axes of the conventional cell.", "The remaining notes are on the crystal's structure and ground state.", "r²SCAN binds monovalent Cu in halides too weakly against divalent Cu and the metal, by 0.3 to 0.5 eV for each Cu atom in our tests against measurement. So it makes the real CuCl, CuBr and CuI unstable, and halides with less Cu too stable."], "structure": {"cell": {"a": 4.166, "b": 9.644, "c": 11.223, "alpha": 83.01, "beta": 89.3, "gamma": 84.39}, "sites": [["N", "2i", 0.1064, 0.1989, 0.2207], ["N", "2i", 0.2546, 0.7145, 0.6397], ["H", "2i", -0.0125, 0.9208, 0.1195], ["H", "2i", 0.0716, 0.5673, 0.917], ["H", "2i", 0.1968, 0.1244, 0.2863], ["H", "2i", 0.1484, 0.8517, -0.0131], ["H", "2i", 0.2494, 0.2226, 0.149], ["H", "2i", 0.2655, 0.5906, 0.3433], ["H", "2i", 0.3997, 0.9342, 0.0797], ["H", "2i", 0.4178, 0.37, 0.4769], ["Cu", "2i", 0.1771, 0.8875, 0.5237], ["C", "2i", 0.1111, 0.6975, 0.7486], ["C", "2i", 0.19, 0.5769, 0.8304], ["C", "2i", 0.1979, 0.8703, 0.0784], ["C", "2i", 0.4124, 0.4727, 0.7984], ["C", "2i", 0.4419, 0.5111, 0.3151], ["C", "2i", 0.4867, 0.3449, 0.8849], ["C", "2i", 0.4721, 0.6107, 0.6107], ["O", "2i", 0.2722, 0.7398, 0.1529], ["O", "2i", 0.3444, 0.3194, 0.9792], ["I", "2i", 0.2959, 0.112, 0.6258]], "relaxed_in": "r²SCAN+rVV10", "starting_structure": "a measured one from the Crystallography Open Database"}, "values": {"band_gap_eV": 2.37, "gap_type": "indirect, but nearly direct", "valence_top_at": "zone-boundary point k = (0, 0, 0.5)", "conduction_bottom_at": "near k = (0.06, 0.44, −0.25)", "least_direct_gap_eV": 2.39, "least_direct_gap_at": "zone-boundary point k = (0, 0, 0.5)", "band_gap_with_spin_orbit_eV": 2.27, "least_direct_gap_with_spin_orbit_eV": 2.29}, "ground_state": {"method": "r²SCAN+rVV10", "program": "dft", "energy_above_hull_meV_per_atom": 199, "band_gap_eV": 1.38, "band_gap_with_spin_orbit_eV": 1.33, "magnetic_order": "none"}, "notes_on_the_results": {"notes": ["The remaining notes are on the crystal's structure and ground state.", "Its volume ends 7% smaller than in the measured structure from which it began. The calculation leaves out thermal and zero-point expansion."]}, "run_times": {"this_property": ["HSE06 single point with band energies (42 atoms, 32 k-points, bands at 5 k-points): 47 s on 32 vCPUs (AMD EPYC).", "HSE06 single point with band energies (42 atoms, 12 k-points, bands at 2 k-points): 30 s on 16 vCPUs (AMD EPYC).", "HSE06+SOC single point with band energies (42 atoms, 12 k-points, bands at 2 k-points): 2.8 min on 32 vCPUs (AMD EPYC).", "Together these used 2.0 vCPU-hours."]}}